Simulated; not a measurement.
{"material": "CdPSe₃ on WS₂", "family": "stacked monolayers of unlike semiconductors", "design": {"first": "WS2", "second": "CdPSe3"}, "what": "The band offsets of one monolayer on another. The barrier for an electron is the second sheet's conduction edge less the first's, and for a hole the first's valence edge less the second's. Where a sheet's two faces are of different elements, the one named last faces the other sheet. A polar sheet's free structure may be given either way up. No sheet's stability was tested. Structures are Cartesian, in Å.", "method": "Each free sheet is relaxed in r²SCAN+rVV10 within its structure type, after a rough relaxation in PBEsol. Its band edges against the vacuum are HSE06's, with r²SCAN's shift by spin–orbit coupling. A slightly strained common cell, relaxed in r²SCAN+rVV10, adds the dipole that joining makes. It stands for a twisted or incommensurate stack, on which the spacing and binding depend. The sheets' mixing of states and screening of each other are left out, as are excitons, and an alloy is one ordered cell. All is in VASP, without spin polarisation.", "check_against_measurements": {"summary": "No barrier for electrons was scored against a measurement in this family. Five between dichalcogenides of Mo, W or Pt were missed by 0.07 eV on average (Baranowski 2017, Li 2021, Catanzaro 2023, Zhao 2024, Zhang 2025). The one that was found for another sheet, from MoS₂ into BN, is converted from two measurements for holes that disagree (Xing 2020, Huberich 2026), and the calculation is 1.3 eV under their mean. The barrier for holes failed its check, mostly through doubtful measurements that it missed by up to 2.8 eV, as from WSe₂ into SnS₂ (Zribi 2019). It was 0.4 to 0.5 eV too small into BN from three dichalcogenides (Ulstrup 2019, Sushko 2020, Magorrian 2022), and 0.4 too large from MoSe₂ into PbI₂ (Xiao 2020). From WS₂ into GaS it is 0.97 eV, against 0.58 for stoichiometric GaS and 0.92 for a sulphur-poor film (Lu 2021). The least change below is a guess from those misses. No binding energy was checked.", "properties": {"barrier for electrons": {"bar": "unchecked", "least_change_taken_as_resolved": "0.6 eV"}}, "failed": {"barrier for holes": "an error in a change of 1.12 eV, against a bar of 0.35 and 1.07 for predicting no change, mostly through three doubtful measurements among nine"}}, "caution": "Some of these results are doubtful; see the notes after them.", "first": {"name": "WS2", "formula": "WS2", "structure_type": "trigonal prisms, like MoS₂", "edges_against_the_facing_vacuum_eV": {"r2SCAN": {"valence": -5.894, "conduction": -3.929}, "HSE06": {"valence": -6.093, "conduction": -3.777}, "HSE06_with_spin_orbit_shift": {"valence": -5.878, "conduction": -3.834}}, "edges_in_this_cell's_zone": ["K", "K"], "gap_eV": 2.044, "least_direct_gap_eV": 2.044, "vacuum_rise_from_far_to_facing_side_eV": -0.0, "before_relaxing": {"symbols": ["S", "W", "S"], "cell": [[3.1702, 0.0, 0.0], [-1.5851, 2.745474, 0.0], [0.0, 0.0, 17.166287]], "positions": [[0.0, 1.830316, 7.0], [0.0, 0.0, 8.583144], [0.0, 1.830316, 10.166287]]}, "relaxed": {"symbols": ["S", "W", "S"], "cell": [[3.173337, 0.0, 0.0], [-1.586668, 2.74819, 0.0], [0.0, 0.0, 17.126216]], "positions": [[-0.0, 1.832127, 7.0], [-0.0, 0.0, 8.563108], [-0.0, 1.832127, 10.126216]]}}, "second": {"name": "CdPSe3", "formula": "CdPSe3", "structure_type": "a honeycomb of cations around pairs of P, like FePS₃", "edges_against_the_facing_vacuum_eV": {"r2SCAN": {"valence": -5.884, "conduction": -4.01}, "HSE06": {"valence": -6.225, "conduction": -3.851}, "HSE06_with_spin_orbit_shift": {"valence": -6.217, "conduction": -3.848}}, "edges_in_this_cell's_zone": ["K", "Γ"], "gap_eV": 2.368, "least_direct_gap_eV": 2.608, "vacuum_rise_from_far_to_facing_side_eV": 0.0, "before_relaxing": {"symbols": ["Cd", "Cd", "Se", "Se", "Se", "Se", "Se", "Se", "P", "P"], "cell": [[6.65399, 0.0, 0.0], [-3.326995, 5.762524, 0.0], [0.0, 0.0, 17.541777]], "positions": [[0.0, 0.0, 8.876897], [3.326995, 1.920841, 8.66488], [-1.003358, 1.968342, 7.0], [1.120682, 2.036079, 10.541777], [-1.120682, 5.647286, 7.0], [-2.124039, 3.773946, 10.541777], [1.003358, 5.715023, 10.541777], [2.124039, 3.90942, 7.0], [0.0, 3.841683, 7.637101], [0.0, 3.841683, 9.904676]]}, "relaxed": {"symbols": ["Cd", "Cd", "Se", "Se", "Se", "Se", "Se", "Se", "P", "P"], "cell": [[6.523914, 1e-06, 0.0], [-3.261958, 5.649875, 0.0], [0.0, 0.0, 17.546954]], "positions": [[0.0, 0.0, 8.832811], [3.261957, 1.883292, 8.714143], [-1.013118, 1.935481, 7.0], [1.079222, 1.973647, 10.546954], [-1.079223, 5.559521, 7.0], [-2.09234, 3.728418, 10.546954], [1.013117, 5.597686, 10.546954], [2.09234, 3.804749, 7.0], [-0.0, 3.766584, 7.644017], [-0.0, 3.766584, 9.902937]]}}, "alignment": "type II, with electrons in CdPSe₃ and holes in WS₂, 1.98 eV apart", "barriers_from_first_into_second_eV": {"electron": -0.06, "hole": 0.384}, "stack": {"principal_strains": [[-0.0062, -0.0062], [0.0063, 0.0063]], "spacing_A": 3.501, "rigid_binding_meV_per_A2": 15.11, "rise_of_second_sheet_by_the_dipole_eV": -0.046, "before_relaxing": {"symbols": ["S", "W", "S", "S", "W", "S", "S", "W", "S", "S", "W", "S", "S", "W", "S", "S", "W", "S", "S", "W", "S", "S", "W", "S", "S", "W", "S", "S", "W", "S", "S", "W", "S", "S", "W", "S", "S", "W", "S", "Cd", "Cd", "Se", "Se", "Se", "Se", "Se", "Se", "P", "P", "Cd", "Cd", "Se", "Se", "Se", "Se", "Se", "Se", "P", "P", "Cd", "Cd", "Se", "Se", "Se", "Se", "Se", "Se", "P", "P"], "cell": [[11.37091, 0.0, 0.0], [5.685456, 9.847498, 0.0], [0.0, 0.0, 24.01217]], "positions": [[10.058883, 7.827499, 7.0], [8.746855, 9.089998, 8.563108], [10.058883, 7.827499, 10.126216], [13.120282, 7.069999, 7.0], [11.808253, 8.332498, 8.563108], [13.120282, 7.069999, 10.126216], [4.810771, 6.312499, 7.0], [14.869652, 7.574999, 8.563108], [4.810771, 6.312499, 10.126216], [7.872169, 5.554999, 7.0], [6.560141, 6.817499, 8.563108], [7.872169, 5.554999, 10.126216], [10.933568, 4.797499, 7.0], [9.62154, 6.059999, 8.563108], [10.933568, 4.797499, 10.126216], [2.624057, 4.039999, 7.0], [12.682939, 5.302499, 8.563108], [2.624057, 4.039999, 10.126216], [5.685456, 3.282499, 7.0], [4.373427, 4.544999, 8.563108], [5.685456, 3.282499, 10.126216], [8.746855, 2.525, 7.0], [7.434826, 3.787499, 8.563108], [8.746855, 2.525, 10.126216], [11.808254, 1.7675, 7.0], [10.496225, 3.029999, 8.563108], [11.808254, 1.7675, 10.126216], [3.498742, 1.01, 7.0], [2.186714, 2.2725, 8.563108], [3.498742, 1.01, 10.126216], [6.560141, 0.2525, 7.0], [5.248113, 1.515, 8.563108], [6.560141, 0.2525, 10.126216], [15.306996, 9.342498, 7.0], [8.309511, 0.7575, 8.563108], [15.306996, 9.342498, 10.126216], [6.997484, 8.584998, 7.0], [0.0, 0.0, 8.563108], [6.997484, 8.584998, 10.126216], [11.680911, 6.734999, 15.179359], [9.785758, 3.452499, 15.298027], [13.537656, 5.558016, 17.01217], [11.733429, 4.471997, 13.465216], [4.047786, 2.433001, 17.01217], [4.009379, 4.538518, 13.465216], [2.243557, 1.346983, 13.465216], [11.771833, 2.366481, 17.01217], [2.205151, 3.452499, 16.368153], [2.205151, 3.452499, 14.109233], [5.995455, 3.452499, 15.179359], [4.100303, 0.17, 15.298027], [7.852201, 2.275517, 17.01217], [6.047973, 1.189498, 13.465216], [15.418696, 8.998, 17.01217], [9.694834, 1.256018, 13.465216], [13.614468, 7.911982, 13.465216], [11.771834, 8.931479, 17.01217], [7.890606, 0.169999, 16.368153], [7.890606, 0.169999, 14.109233], [0.31, 0.17, 15.179359], [4.100303, 6.734999, 15.298027], [7.852201, 8.840515, 17.01217], [6.047974, 7.754497, 13.465216], [9.733241, 5.7155, 17.01217], [9.694835, 7.821017, 13.465216], [7.929013, 4.629482, 13.465216], [6.086379, 5.64898, 17.01217], [7.890607, 6.734998, 16.368153], [7.890607, 6.734998, 14.109233]]}, "relaxed": {"symbols": ["S", "W", "S", "S", "W", "S", "S", "W", "S", "S", "W", "S", "S", "W", "S", "S", "W", "S", "S", "W", "S", "S", "W", "S", "S", "W", "S", "S", "W", "S", "S", "W", "S", "S", "W", "S", "S", "W", "S", "Cd", "Cd", "Se", "Se", "Se", "Se", "Se", "Se", "P", "P", "Cd", "Cd", "Se", "Se", "Se", "Se", "Se", "Se", "P", "P", "Cd", "Cd", "Se", "Se", "Se", "Se", "Se", "Se", "P", "P"], "cell": [[11.37091, 0.0, 0.0], [5.685456, 9.847498, 0.0], [0.0, 0.0, 24.183812]], "positions": [[10.059269, 7.82678, 7.0], [8.747921, 9.090474, 8.570329], [10.061779, 7.828347, 10.133445], [13.119988, 7.069275, 7.001656], [11.809571, 8.331793, 8.569628], [13.118642, 7.065936, 10.139747], [4.810398, 6.312034, 7.004011], [14.869229, 7.573944, 8.573761], [4.810341, 6.312001, 10.146719], [7.871263, 5.555048, 7.00234], [6.559498, 6.818405, 8.572962], [7.871567, 5.559273, 10.140109], [10.933784, 4.797531, 7.001508], [9.620789, 6.06081, 8.569343], [10.929484, 4.799384, 10.138789], [2.624169, 4.039327, 7.003845], [12.681978, 5.300993, 8.572081], [2.621993, 4.038578, 10.145544], [5.685233, 3.282614, 7.005292], [4.372984, 4.544494, 8.575527], [5.685781, 3.282729, 10.148135], [8.746297, 2.524894, 7.003742], [7.434269, 3.788302, 8.57426], [8.74488, 2.526808, 10.14554], [11.807559, 1.766638, 7.003585], [10.495136, 3.030124, 8.573353], [11.807191, 1.76789, 10.145641], [3.499058, 1.010766, 7.003202], [2.186831, 2.272049, 8.574827], [3.501529, 1.008777, 10.143765], [6.560721, 0.252905, 7.002621], [5.249169, 1.51481, 8.574197], [6.561829, 0.249296, 10.141346], [15.30787, 9.342347, 7.003536], [8.309838, 0.757453, 8.5743], [15.306987, 9.340701, 10.145037], [6.996674, 8.586178, 7.002462], [-9.6e-05, 0.000202, 8.574644], [7.000306, 8.586463, 10.141816], [11.680347, 6.734477, 15.356073], [9.784809, 3.45222, 15.473063], [13.538268, 5.550386, 17.182619], [11.742926, 4.467161, 13.641917], [4.041927, 2.437635, 17.183471], [4.005711, 4.534376, 13.640862], [2.240479, 1.355377, 13.643185], [11.778707, 2.371864, 17.182293], [2.206604, 3.45251, 16.546077], [2.207382, 3.453209, 14.283481], [5.994517, 3.452182, 15.355056], [4.100157, 0.170707, 15.473417], [7.852998, 2.267703, 17.183812], [6.052047, 1.189563, 13.646475], [15.412496, 9.00275, 17.182196], [9.691039, 1.250838, 13.641141], [13.613365, 7.922416, 13.641029], [11.778993, 8.936048, 17.182346], [7.891161, 0.171201, 16.546224], [7.891842, 0.171909, 14.282496], [0.30918, 0.170103, 15.355157], [4.100915, 6.734334, 15.472691], [7.852719, 8.832518, 17.182364], [6.052226, 7.748395, 13.644059], [9.727457, 5.720679, 17.182773], [9.686713, 7.815875, 13.647155], [7.92843, 4.632535, 13.64715], [6.092924, 5.653601, 17.183795], [7.890135, 6.73434, 16.546538], [7.890078, 6.734151, 14.283655]]}}, "notes_on_the_results": {"warnings": ["One barrier is too near zero for this method to settle the type of alignment."]}, "run_times": ["r²SCAN+rVV10 relaxation of a free sheet in VASP, on 10×10 k-points (3 atoms): 177 s on 16 vCPUs (AMD EPYC).", "r²SCAN and HSE06 bands of a free sheet in VASP, on 18×18 k-points (3 atoms): 328 s on 16 vCPUs (AMD EPYC).", "r²SCAN bands of a free sheet with spin–orbit coupling in VASP, on 36×36 k-points (3 atoms): 400 s on 16 vCPUs (AMD EPYC).", "r²SCAN+rVV10 relaxation of a free sheet in VASP, on 5×5 k-points (10 atoms): 875 s on 16 vCPUs (AMD EPYC).", "r²SCAN and HSE06 bands of a free sheet in VASP, on 6×6 k-points (10 atoms): 151 s on 60 vCPUs (AMD EPYC).", "r²SCAN bands of a free sheet with spin–orbit coupling in VASP, on 6×6 k-points (10 atoms): 87 s on 60 vCPUs (AMD EPYC).", "r²SCAN+rVV10 search for the stack's spacing in VASP, on 2×2 k-points (69 atoms): 863 s on 60 vCPUs (AMD EPYC).", "r²SCAN+rVV10 relaxation of the stack in VASP, on 2×2 k-points (69 atoms): 799 s on 60 vCPUs (AMD EPYC).", "r²SCAN+rVV10 energy and dipole of the stack in VASP, on 2×2 k-points (69 atoms): 597 s on 60 vCPUs (AMD EPYC).", "r²SCAN+rVV10 energy and dipole of the stack's lower sheet in VASP, on 2×2 k-points (39 atoms): 452 s on 60 vCPUs (AMD EPYC).", "r²SCAN+rVV10 energy and dipole of the stack's upper sheet in VASP, on 2×2 k-points (30 atoms): 134 s on 60 vCPUs (AMD EPYC)."]}